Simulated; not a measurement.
{"formula": "Rb2TlTeSe", "space_group": "P2_1/m", "property": "Bader charges", "method": {"name": "r²SCAN+rVV10, with Bader's analysis of the density", "program": "our DFT code", "known_error": "In our tests on over 100 crystals, our DFT code's and VASP's mean charges of an element differed by 0.01 e in the median, and by about 0.3 e at most, in perchlorates, where our DFT code's match a calculation with all the electrons."}, "notes": ["A Bader charge is not an oxidation state: in a salt it's usually smaller, and in an alloy it also counts how the atoms share the space.", "Our own script averages the atoms' charges, and gives any maximum of the density on a bond between two like atoms of a non-metal or metalloid to those atoms.", "Electrons between the atoms, as in an electride, count as an atom's unless the density has a maximum there.", "The values leave out spin–orbit coupling."], "values": {"mean_charges_e": {"Rb": 0.79, "Tl": 0.33, "Te": -0.76, "Se": -1.14}, "mean_basin_volumes_Å3": {"Rb": 30.2, "Tl": 30.6, "Te": 52.9, "Se": 46.7}}, "structure": {"cell": {"a": 8.357, "b": 5.582, "c": 8.218, "beta": 92.24}, "sites": [["Rb", "2e", -0.0058, 0.25, 0.2232], ["Rb", "2e", 0.4699, 0.25, 0.153], ["Tl", "2e", 0.6739, 0.25, 0.5576], ["Te", "2e", 0.2917, 0.25, 0.5844], ["Se", "2e", 0.7685, 0.25, 0.8742]], "relaxed_in": "r²SCAN+rVV10", "starting_structure": "a calculated one from the Alexandria database"}, "ground_state": {"method": "r²SCAN+rVV10", "program": "our DFT code", "energy_above_hull_meV_per_atom": 21, "magnetic_order": "none"}, "run_times": {"this_property": ["Our DFT code, r²SCAN+rVV10 single point with Bader charges (10 atoms, 216 k-points): 16 s on 16 vCPUs (Intel Xeon)."]}}